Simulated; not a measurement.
{"material": "amorphous SiO₂/largely crystalline HfO₂ with an oxide layer of 75% Tc and 25% Nb", "family": "dipole layers between amorphous silica and largely crystalline hafnia", "design": {"dopant": "Nb", "codopant": "Tc", "share": 75}, "added_cations_1e14_per_cm2": {"Nb": 1.81, "Tc": 5.44}, "method": "Learned potentials made this structure. NEP89 quenched the two films, and PET-MAD relaxed them, and then, with every mass set to 25 u, melted the middle of the stack at 5000 K, held it at 3200 K for 4.5 ps, cooled it to 1400 K in 9 ps and then to 100 K, and relaxed it. r²SCAN at 500 eV (PAW, Γ point, dipole correction) then relaxed it for up to 12 steps, towards 0.12 eV/Å. Atoms tagged 0 stayed where the potentials put them, and those tagged 2 moved as one body. The undoped stacks' and crystalline oxides' values were calculated beforehand in the DFT code, with the same PAW files. A threshold shift is the vacuum step of a blank, which is the same stack with a layer of HfO₂, less this stack's. In trials with Tc alone, no chain of bonds joined the silica to the hafnia in 8 of 11 cells. The shift of such a cell is that of two separate faces with the oxide between them, and not of a bonded gate stack.", "check_against_measurements": "This method missed its check: for six elements, differences between mean shifts were 0.32 V off, where 0.25 was allowed and predicting no change gives 0.44. That supports a large change's direction, and not its size. The other quantities are unchecked. No measured shift was compared for Nb. No measured shift was compared for Tc.", "limits": "There is no silicon channel, gate metal or fixed charge, and the layer was put at the interface by hand. The potentials have no explicit long-range electrostatics. PET-MAD's energies favour large dipoles more than r²SCAN's do, so it probably exaggerates differences between layers. The slab's free faces can set its gap. The melt's height is fixed by an assumed volume for each oxide, which the added thickness mostly repeats.", "note": "This is one small glass. Its step scatters from glass to glass by 0.6 to 1.2 V, depending on the layer, so only the mean of many is a prediction. A state's shares are as the DFT code divides it among the atoms, and another division would give other shares.", "zero_of_the_shifts": "The blank only adds HfO₂ to HfO₂, which should shift nothing, yet its vacuum step lies 0.26 ± 0.05 V from that of the stack with no layer, for an unknown cause. So the zero of these shifts is unsure by about that much, and those from the blank were mostly more negative than the measured ones.", "left_out_of_the_mean_because": "the gap was under 0.2 eV", "r2SCAN": {"vacuum_step_hafnia_less_silica_eV": -0.089, "slab_gap_eV": 0.006, "highest_filled_state_shares": {"Si": 0.0, "O": 0.96, "Hf": 0.04, "Tc": 0.0, "Nb": 0.0}, "lowest_empty_state_shares": {"Si": 0.02, "O": 0.44, "Hf": 0.0, "Tc": 0.54, "Nb": 0.0}, "threshold_shift_V": -1.152, "largest_force_left_eV_per_angstrom": 0.086, "dopants": {"Nb": {"effective_coordination_number": 6.32, "oxygen_bond_angstrom": 2.006, "share_of_its_oxygens_on_Si": 0.0, "share_of_its_oxygens_on_Hf": 0.92}, "Tc": {"effective_coordination_number": 4.05, "oxygen_bond_angstrom": 1.737, "share_of_its_oxygens_on_Si": 0.16, "share_of_its_oxygens_on_Hf": 0.36}}, "Si_O_Si_bridges": 46, "oxygens_on_one_Si": 4, "O_O_bonds": 0}, "structure_from_the_learned_potentials": {"cell_angstrom": [10.5, 10.5, 32.0], "elements": "Si Si O O O O Si Si O Si Si Si O O Si O O O O O Si Si Si O Si Si O O Si Si O Si O O O O O Si Si O O O O O O O O O O O Si O Si O O O Si O O O Si O O O O O O O O Si Si O O O O O Hf Hf Hf O O O Hf O O O O O Hf O Hf O Hf O O O O Hf O O Hf O Hf Hf Hf O O Hf Hf O Hf O O O O O Hf O O O O O Hf Hf Hf O Hf O Hf O O O O O O Hf O O O O O Hf O Hf Tc O Nb O Tc Nb O O O O O O Tc O O O O O O O O O O Tc O Tc O O O O O O Tc O", "tags": "1110111010001000001010101001111100010000111001100100101001011110011001011121111112121222212121211222122211121122221211122121211222111122222211211111111111111111111111111111111111", "positions_angstrom": [[8.649, 9.503, 13.764], [8.171, 0.984, 9.37], [1.949, 5.743, 9.757], [2.651, 1.291, 7.401], [3.392, 9.345, 13.159], [10.046, 10.057, 13.037], [4.184, 8.154, 12.368], [8.625, 1.405, 6.291], [6.96, 6.225, 12.068], [2.862, 2.906, 7.331], [1.826, 6.92, 8.684], [10.411, 3.842, 6.242], [3.774, 6.73, 12.986], [6.499, 3.457, 7.564], [7.624, 4.631, 7.608], [4.256, 3.054, 6.41], [7.015, 5.874, 6.785], [8.949, 10.359, 5.869], [5.759, 8.477, 12.436], [7.37, 8.236, 5.743], [9.131, 0.615, 12.156], [3.783, 0.12, 7.438], [2.754, 4.399, 10.146], [3.461, 9.398, 6.407], [7.158, 7.799, 11.982], [7.291, 8.768, 8.949], [8.755, 1.414, 7.934], [1.652, 1.979, 19.113], [9.333, 3.685, 12.708], [7.778, 3.85, 10.363], [9.342, 2.09, 12.71], [3.995, 5.146, 12.749], [2.096, 7.242, 5.538], [6.136, 8.044, 8.059], [7.091, 1.838, 5.805], [2.833, 4.254, 13.414], [9.135, 4.276, 7.154], [0.604, 6.722, 6.025], [6.324, 7.329, 6.595], [3.176, 3.6, 8.79], [1.794, 1.812, 13.028], [8.283, 8.062, 13.121], [7.539, 2.341, 9.89], [7.843, 4.937, 9.172], [9.776, 2.42, 5.659], [7.515, 8.141, 10.43], [1.603, 8.39, 9.387], [1.421, 3.504, 6.824], [3.222, 7.095, 7.861], [9.17, 4.132, 11.157], [3.409, 7.758, 6.383], [8.639, 8.682, 7.99], [6.766, 4.793, 12.748], [4.869, 7.239, 5.874], [3.74, 8.223, 10.82], [10.0, 7.893, 5.76], [8.78, 8.806, 6.341], [2.321, 10.447, 11.086], [7.026, 10.352, 9.197], [6.582, 3.873, 11.442], [1.659, 3.415, 12.703], [5.363, 4.731, 13.526], [1.776, 3.498, 11.079], [5.224, 0.85, 7.214], [3.758, 9.966, 8.899], [0.294, 4.081, 13.253], [3.982, 4.833, 11.133], [0.204, 5.249, 5.405], [0.657, 6.54, 7.642], [2.808, 9.293, 10.033], [5.748, 2.313, 6.692], [9.225, 0.508, 10.534], [0.846, 9.432, 22.92], [6.131, 2.294, 22.816], [7.858, 2.393, 26.59], [8.137, 0.725, 21.255], [7.413, 5.932, 21.221], [4.714, 4.165, 22.466], [4.745, 7.653, 22.455], [10.33, 2.221, 20.937], [8.132, 4.649, 16.481], [2.608, 5.898, 26.584], [9.904, 7.654, 22.458], [10.3, 2.396, 26.533], [4.451, 8.894, 15.639], [7.86, 5.892, 26.585], [2.602, 9.397, 26.587], [10.254, 7.649, 24.576], [9.005, 7.645, 26.163], [1.006, 2.436, 22.943], [6.418, 9.393, 25.063], [5.513, 0.142, 20.678], [9.006, 0.642, 26.165], [7.092, 2.189, 19.52], [7.531, 4.14, 24.773], [8.808, 9.369, 22.684], [9.574, 10.364, 17.769], [3.752, 0.644, 26.163], [5.004, 0.643, 24.578], [7.533, 0.641, 24.777], [2.096, 2.596, 21.046], [5.005, 7.642, 24.576], [3.752, 7.646, 26.16], [3.754, 4.145, 26.164], [9.908, 0.655, 22.408], [6.098, 9.384, 22.892], [8.562, 4.108, 21.035], [1.168, 5.898, 25.057], [10.411, 1.31, 19.208], [6.147, 5.932, 22.932], [6.418, 5.892, 25.062], [7.532, 7.644, 24.775], [5.004, 4.143, 24.58], [10.256, 0.644, 24.577], [3.283, 7.573, 20.946], [10.301, 5.897, 26.53], [5.866, 0.86, 18.81], [1.974, 9.95, 16.077], [3.651, 2.444, 22.553], [2.282, 7.648, 24.769], [2.283, 0.647, 24.771], [5.714, 2.624, 17.18], [6.417, 2.39, 25.063], [7.315, 9.299, 21.194], [1.166, 9.398, 25.058], [8.792, 2.444, 22.916], [4.505, 0.573, 22.415], [10.296, 9.398, 26.532], [1.169, 2.396, 25.06], [2.607, 2.397, 26.589], [6.064, 7.579, 20.944], [8.895, 5.879, 22.669], [0.95, 5.845, 22.972], [7.319, 9.815, 19.028], [5.043, 9.393, 26.53], [9.005, 4.141, 26.16], [5.049, 2.393, 26.537], [5.051, 5.897, 26.536], [7.854, 9.393, 26.595], [2.283, 4.146, 24.773], [3.536, 9.318, 22.704], [10.075, 4.047, 22.442], [10.255, 4.142, 24.574], [1.989, 9.273, 21.199], [2.662, 7.49, 18.328], [8.539, 7.654, 20.877], [2.148, 5.929, 21.376], [3.295, 4.328, 20.942], [4.494, 3.476, 18.06], [7.457, 2.594, 21.386], [0.826, 7.461, 21.069], [10.236, 5.633, 17.865], [6.132, 4.172, 21.079], [4.521, 1.347, 11.96], [5.026, 5.005, 18.507], [9.428, 2.998, 18.324], [8.877, 4.661, 17.981], [7.731, 0.062, 12.848], [3.75, 0.92, 14.561], [4.307, 2.346, 19.427], [2.024, 8.986, 19.008], [8.582, 9.59, 15.355], [8.097, 4.318, 13.558], [0.205, 10.295, 20.588], [2.054, 7.322, 16.776], [3.573, 5.92, 22.778], [4.328, 7.672, 18.17], [8.079, 9.602, 17.25], [4.132, 0.406, 17.507], [3.605, 10.302, 15.954], [7.96, 7.94, 17.32], [3.107, 3.63, 17.126], [0.899, 4.455, 20.928], [2.206, 6.034, 19.184], [7.774, 5.454, 19.084], [6.707, 0.14, 16.855], [3.217, 0.648, 12.659], [2.796, 0.63, 21.155]]}, "structure_after_r2SCAN": {"cell_angstrom": [10.5, 10.5, 32.0], "elements": "Si Si O O O O Si Si O Si Si Si O O Si O O O O O Si Si Si O Si Si O O Si Si O Si O O O O O Si Si O O O O O O O O O O O Si O Si O O O Si O O O Si O O O O O O O O Si Si O O O O O Hf Hf Hf O O O Hf O O O O O Hf O Hf O Hf O O O O Hf O O Hf O Hf Hf Hf O O Hf Hf O Hf O O O O O Hf O O O O O Hf Hf Hf O Hf O Hf O O O O O O Hf O O O O O Hf O Hf Tc O Nb O Tc Nb O O O O O O Tc O O O O O O O O O O Tc O Tc O O O O O O Tc O", "tags": "1110111010001000001010101001111100010000111001100100101001011110011001011121111112121222212121211222122211121122221211122121211222111122222211211111111111111111111111111111111111", "positions_angstrom": [[8.782, 9.342, 13.634], [8.156, 0.996, 9.365], [1.957, 5.743, 9.759], [2.651, 1.291, 7.401], [3.337, 9.246, 13.126], [10.127, 10.012, 12.903], [4.209, 8.096, 12.348], [8.625, 1.405, 6.291], [6.831, 6.196, 12.012], [2.862, 2.906, 7.331], [1.826, 6.92, 8.684], [10.411, 3.842, 6.242], [3.786, 6.681, 12.961], [6.499, 3.457, 7.564], [7.624, 4.631, 7.608], [4.256, 3.054, 6.41], [7.015, 5.874, 6.785], [8.949, 10.359, 5.869], [5.773, 8.47, 12.432], [7.37, 8.236, 5.743], [9.134, 0.591, 12.143], [3.783, 0.12, 7.438], [2.752, 4.391, 10.146], [3.461, 9.398, 6.407], [7.144, 7.749, 11.935], [7.291, 8.768, 8.949], [8.755, 1.414, 7.934], [1.936, 1.324, 18.868], [9.315, 3.65, 12.706], [7.772, 3.83, 10.35], [9.252, 2.053, 12.759], [4.001, 5.096, 12.75], [2.096, 7.242, 5.538], [6.136, 8.044, 8.059], [7.091, 1.838, 5.805], [2.831, 4.208, 13.402], [9.135, 4.276, 7.154], [0.604, 6.722, 6.025], [6.324, 7.329, 6.595], [3.176, 3.6, 8.79], [1.781, 1.774, 13.011], [8.381, 7.93, 12.955], [7.485, 2.346, 9.836], [7.843, 4.937, 9.172], [9.776, 2.42, 5.659], [7.502, 8.103, 10.396], [1.603, 8.389, 9.389], [1.421, 3.504, 6.824], [3.222, 7.095, 7.861], [9.177, 4.053, 11.136], [3.409, 7.758, 6.383], [8.639, 8.682, 7.99], [6.75, 4.776, 12.735], [4.869, 7.239, 5.874], [3.771, 8.202, 10.797], [10.0, 7.893, 5.76], [8.78, 8.806, 6.341], [2.353, 10.438, 11.073], [7.026, 10.352, 9.197], [6.592, 3.832, 11.444], [1.653, 3.387, 12.688], [5.36, 4.67, 13.528], [1.771, 3.478, 11.067], [5.224, 0.85, 7.214], [3.758, 9.966, 8.899], [0.284, 4.022, 13.24], [3.987, 4.791, 11.132], [0.204, 5.249, 5.405], [0.657, 6.54, 7.642], [2.83, 9.263, 10.018], [5.748, 2.313, 6.692], [9.226, 0.557, 10.518], [1.111, 8.75, 22.654], [6.412, 1.61, 22.545], [8.118, 1.714, 26.33], [8.461, 0.047, 20.929], [7.695, 5.25, 20.942], [4.995, 3.514, 22.197], [5.011, 6.982, 22.201], [10.614, 1.56, 20.707], [8.214, 3.789, 16.259], [2.868, 5.219, 26.323], [10.188, 6.979, 22.2], [10.559, 1.717, 26.272], [4.626, 8.542, 15.344], [8.12, 5.213, 26.325], [2.861, 8.718, 26.327], [10.513, 6.97, 24.316], [9.264, 6.966, 25.902], [1.303, 1.764, 22.677], [6.677, 8.714, 24.802], [5.804, -0.481, 20.442], [9.265, -0.037, 25.904], [7.376, 1.518, 19.208], [7.79, 3.461, 24.513], [9.069, 8.704, 22.448], [9.811, 9.744, 17.597], [4.011, -0.035, 25.902], [5.263, -0.036, 24.318], [7.792, -0.038, 24.516], [2.398, 1.937, 20.792], [5.264, 6.963, 24.316], [4.011, 6.967, 25.899], [4.014, 3.466, 25.904], [10.187, -0.044, 22.155], [6.357, 8.724, 22.64], [8.836, 3.408, 20.762], [1.428, 5.219, 24.796], [10.69, 0.666, 18.968], [6.404, 5.24, 22.658], [6.678, 5.213, 24.801], [7.791, 6.965, 24.514], [5.263, 3.464, 24.319], [10.515, -0.035, 24.317], [3.575, 6.909, 20.686], [10.56, 5.218, 26.27], [6.081, 0.256, 18.58], [2.062, 9.322, 15.922], [3.926, 1.786, 22.326], [2.541, 6.969, 24.508], [2.543, -0.032, 24.511], [5.858, 1.952, 16.84], [6.677, 1.711, 24.802], [7.591, 8.636, 20.974], [1.425, 8.718, 24.797], [9.059, 1.751, 22.643], [4.777, -0.096, 22.179], [10.555, 8.718, 26.272], [1.428, 1.717, 24.799], [2.866, 1.718, 26.328], [6.352, 6.911, 20.712], [9.16, 5.194, 22.386], [1.206, 5.188, 22.7], [7.556, 9.097, 18.8], [5.302, 8.714, 26.27], [9.265, 3.462, 25.9], [5.308, 1.714, 26.276], [5.31, 5.218, 26.276], [8.113, 8.714, 26.335], [2.542, 3.467, 24.513], [3.803, 8.651, 22.449], [10.345, 3.383, 22.17], [10.514, 3.463, 24.314], [2.28, 8.613, 20.94], [3.113, 6.842, 18.126], [8.819, 6.998, 20.638], [2.421, 5.266, 21.107], [3.588, 3.662, 20.674], [4.707, 2.858, 17.755], [7.729, 1.903, 21.106], [1.109, 6.803, 20.798], [10.447, 4.941, 17.263], [6.412, 3.487, 20.8], [4.484, 1.286, 12.051], [5.305, 4.378, 18.131], [9.752, 2.376, 18.092], [9.132, 3.98, 17.646], [7.79, -0.078, 12.821], [3.642, 0.719, 14.574], [4.591, 1.738, 19.157], [2.37, 8.313, 18.757], [8.806, 9.295, 15.21], [8.11, 4.373, 13.518], [0.512, 9.644, 20.337], [2.638, 6.68, 16.526], [3.823, 5.25, 22.518], [4.78, 7.08, 18.095], [8.288, 9.033, 17.086], [4.191, -0.17, 17.336], [3.648, 9.828, 15.781], [8.317, 7.373, 16.926], [3.272, 3.027, 16.899], [1.178, 3.787, 20.666], [2.55, 5.382, 18.935], [8.155, 4.842, 18.816], [6.855, -0.485, 16.692], [3.163, 0.566, 12.686], [3.102, -0.028, 20.893]]}, "run_times": ["melt and quench of 2 cells with the learned potential PET-MAD, 64 runs (178 atoms): 2,289 to 5,426 s each on 4 vCPUs (AMD EPYC, Intel Xeon).", "r²SCAN relaxation, 127 runs (178 atoms): 216 to 880 s each on 16 vCPUs (AMD EPYC, Intel Xeon).", "HSE06 single point, 4 runs (178 atoms): 954 to 1,669 s each on 16 vCPUs (AMD EPYC, Intel Xeon)."]}